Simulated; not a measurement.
{"formula": "SrAg2SeS", "space_group": "I4cm", "property": "lattice thermal conductivity", "of": {"temperature_K": 300}, "method": {"name": "harmonic phonons by finite displacements in r²SCAN+rVV10", "program": "Our DFT code for the forces and phonopy 4.13 for the interpolation, with our own scripts for the force constants and sums", "known_error": "In our tests of r²SCAN, 11 of 136 crystals with a measured structure had an imaginary mode, and in 7 crystals whose lowest mode was at 20i to 73i cm⁻¹, VASP's lay within 9 cm⁻¹ of it."}, "notes": ["The remaining notes are on the crystal's structure and ground state.", "r²SCAN+rVV10 puts Cu's and Ag's filled d levels too high, so such a compound's gap is typically 0.6 to 1.1 eV too narrow, and can close."], "values": {"conductivity_W_per_m_K": null}, "structure": {"cell": {"a": 6.038, "c": 13.814}, "sites": [["Ag", "8c", 0.1653, 0.6653, 0], ["Sr", "4a", 0, 0, 0.189], ["Se", "4a", 0, 0, 0.4047], ["S", "4b", 0.5, 0, 0.1577]], "relaxed_in": "r²SCAN+rVV10", "starting_structure": "a calculated one from the Alexandria database"}, "ground_state": {"method": "r²SCAN+rVV10", "program": "our DFT code", "energy_above_hull_meV_per_atom": 126, "magnetic_order": "none"}, "notes_on_the_results": {"notes": ["No conductivity was calculated, since the Boltzmann equation needs every phonon to be real.", "There are imaginary modes at 4 of the 4 wavevectors that were calculated. The lowest calculated mode is 42i cm⁻¹ at Γ. It has 42% of its kinetic energy on Ag, 29% on Se and 29% on Sr. So the crystal would distort at 0 K, unless zero-point motion prevents it. Heat can make such a structure stable, which harmonic phonons can't show."]}, "run_times": {"this_property": ["Our DFT code, r²SCAN+rVV10 single point (10 atoms, 128 k-points): 35 s on 4 vCPUs (Intel Xeon).", "Our DFT code, r²SCAN+rVV10 single point, 40 runs: from 17 s (10 atoms, 128 k-points) to 1.8 min (20 atoms, 64 k-points) on 16 vCPUs (Intel Xeon), summing to 35 min.", "Our DFT code, r²SCAN DFPT permittivity and Born charges with their ground state (10 atoms, 5×5×5 k-mesh, 7×7×7 k-mesh for the density and further k-points of its own for the field's response): 85 s on 16 vCPUs (Intel Xeon).", "phonopy, phonon spectrum and thermal properties from given force constants (10 atoms): 3 s on 4 vCPUs (AMD EPYC).", "phonopy, phonon density of states from given force constants (10 atoms): 2 s on 4 vCPUs (AMD EPYC).", "Together these used 9.9 vCPU-hours."]}}